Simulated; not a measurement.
{"title": "Selective deposition: H₂ [hydrogen] on what Mo(CO)₆ [hexacarbonylmolybdenum] leaves on TiN(111), with a full layer of O in the places of the next N, and H on one O in three", "notation": "A star marks what is bound to the surface. CO is carbonyl. Where an atom is called the face's, it may be the fragment's.", "series": [{"series": "Selective deposition: H₂ [hydrogen] on what Mo(CO)₆ [hexacarbonylmolybdenum] leaves on each surface", "what_changes": "the surface"}, {"series": "Selective deposition: H₂ [hydrogen] on what each precursor leaves on TiN(111), with a full layer of O in the places of the next N, and H on one O in three", "what_changes": "the precursor"}, {"series": "Selective deposition: each co-reactant on what Mo(CO)₆ [hexacarbonylmolybdenum] leaves on TiN(111), with a full layer of O in the places of the next N, and H on one O in three", "what_changes": "the co-reactant"}], "method": {"slab": "The slab was cut from the bulk crystal, with 7 atomic layers, of which 4 are Ti. The lowest 3 are held at the bulk's places. A held layer of O covers its back. It carries the product of the fastest first reaction that was found, Mo(CO)₆ → Mo(CO)₅* + CO. For this record DFT relaxed all but the 48 held atoms of the slab's 123 (MoTi₄₈C₅H₄N₃₆O₂₉), in a periodic cell of 10.35 by 10.35 Å at 120° (0.93 nm²) that is 30 Å high.", "dft": "Plane-wave PAW DFT, with a cutoff of 540 eV (around which the plane waves fade out), a 3×3 mesh of k-points shifted from Γ by 0.5 and 0.5 of a step, Gaussian smearing of 0.2 eV and a dipole correction. Each gas is one molecule in a box, at the same cutoff. Structures were converged on r²SCAN+rVV10's own forces, to 0.03 eV/Å unless a doubt says otherwise, by our optimiser, in which a learned potential only chooses the next point. Each energy is then a single point with a search for lower electronic states, magnetic ones included. The values in optB88-vdW, rev-vdW-DF2 and RPBE are such single points on r²SCAN+rVV10's structures, and not those methods' own minima or saddles. RPBE has no dispersion term, so can put a state that dispersion binds, as it does a large adsorbed molecule, far too high. The values on a finer k-mesh are single points on the same structures.", "search_for_poses": "The bound state is the lowest unreacted one that the searches for reactions met, so only places near the reacting sites were tried.", "search_for_reactions": "The sorts of reaction were chosen by rule, from the molecule's groups and the face's sites. Each was searched with the potential PET-MAD (PET-MAD-S 1.6, learned from r²SCAN without spin), with D3(BJ) added, from many docked starts at a few sites of each kind, by climbing from half-made bonds and by driving them. DFT followed the likeliest paths of the likeliest sorts, going by their tops and by how firmly their products are held. A product is its own path's, and a lower one may lie at another site. A saddle has a negative curvature in DFT, and was followed down on both sides. No barrier was searched for between the gas, the bound state and a path's own start. A lower path, or another reaction altogether, may exist.", "warnings": "The optimiser's points go through the program's interface for dynamics, which can warn of a trajectory's energy whenever the search jumps to an unrelated structure. A real change of electronic state at a given structure shows against its single point, and is then listed as a doubt.", "states": "All of these are r²SCAN+rVV10's, unless a key names another method. An atom's number is its place in the cell, and a bonded neighbour is any atom within about 1.3 times the sum of the covalent radii, which at a saddle can be a mere contact. Energies count from the surface before the step, with any arriving gas far away. An imaginary wavenumber is from DFT's curvature along a direction that the optimiser's model gave, so its size is a lower limit. Where a molecule has no bound empty level, its LUMO is a state of its box. The dipole is the whole cell's, and is positive where its positive end is on top. Lists of vibrations hold the other atoms still, and so can give a smaller imaginary one. Positions are those of the molecule and the atoms that hold it, with the vacuum along +z."}, "known_errors": ["This method's transition states missed our check against measurements: r²SCAN+rVV10 put 18 of 19, mostly of small molecules on silicon and metals, lower against the gas than experiments do, and was off by 0.38 eV on average (76% of their mean size, or 3.7 decades in a rate at 250 °C), and rev-vdW-DF2 by 0.30 eV (59%). A second check judged r²SCAN+rVV10's mean errors by pass marks that we fixed beforehand. Its measurements are mostly of small molecules, and its desorptions mostly of weakly bound ones, near 200 K. The 55 free-energy barriers to desorption from metals were 22% off, mostly too high, which passes, but is no better than guessing one value for all (rev-vdW-DF2 was 30% off, mostly too low, and misses). Without Au and Ag r²SCAN+rVV10's error is 32%, which would miss. The 31 on bare oxides and graphite were 18% off, which passes (rev-vdW-DF2 was 29% off, and misses). The 20 prefactors of desorption were 1.5 decades off, mostly too high, which only just passes, but is no better than guessing one value for all. The 16 free-energy barriers to a first reaction on metals were 26% off, mostly too low, which misses (rev-vdW-DF2 was 26% off, mostly too low, and misses). The 14 free-energy barriers to a layer's decomposition on metals were 51% off, mostly too high, which misses, and is no better than guessing one value for all (rev-vdW-DF2 was 50% off, and misses). The worst was four times too high, in a perfect layer that left its fragments no free site, and 3 more layers gave no value. The 10 chances that a precursor reacts at a collision were 4.2 decades off, too high in 8, which misses, and is no better than guessing one value for all (rev-vdW-DF2 was 4.0 decades off, too high in 8, and misses). About half of those references are our estimates from the dose that saturates a face, whereas the calculation is for its best site. The 12 chances that H₂ or CH₄ reacts at a collision with a metal were 1.6 decades off, too high in 12, which passes (rev-vdW-DF2 was 1.0 decades off, too high in 10, and passes). The 43 full layers' densities were 27% off, which misses. On metals the outcome was right for 42 of 43 molecules that react on heating, and 18 of 27 that leave whole, which misses. Another 5 of its slowest cases hadn't ended. No rate was checked for a precursor of Mo, Ru or Hf, on a native oxide, or for any precursor on a layer.", "In r²SCAN+rVV10, 39 bound states moved by 0.02 eV on average (1% of the binding), and by 0.2 eV at most. The tops of 34 fastest reactions moved by 0.11 eV (11% of the barrier): four were lower by 0.1 to 0.5 eV, and three were higher, the worst by 0.8 and 1.2 eV. Once a slower reaction's top fell by 0.5 eV, which made it the fastest. Both searches share their potentials and their rules for sites, so they can miss the same path.", "Outside the rates, energies are electronic ones, extrapolated to no smearing, with no zero-point, thermal or entropy terms and no spin–orbit coupling. They hold for this slab and coverage, and the slab's size wasn't varied for this case.", "The face is one ideal slab, without steps, defects or impurities other than any that its description names, and it carries one such molecule in each cell.", "These are calculated steps on ideal slabs, and no forecast of whether or where a film grows, even where the methods agree. A rule that we built on such steps called 22 of 50 published cases of selective deposition rightly (44%), where always saying “no selectivity” gets 25.", "Our oxidised TiN ends in a closed, ordered layer, in which each O is bonded to three Ti, with no terminal OH or open Ti. In r²SCAN+rVV10 at 250 °C, eight inhibitors reacted 3 to 26 decades more slowly on it than on our amorphous TiO₂, so a real, disordered oxide on TiN may be far more reactive."], "doubts": ["The full, ordered layer is an idealised ending.", "The fragment is taken as given. By r²SCAN+rVV10 at 250 °C and 10 Pa it forms at 10^-8.1 s⁻¹ for each site. That first reaction has doubts of its own."], "binding": {"value": {"quantity": "adsorption energy, which is negative where it binds. With its sign turned it's the barrier to desorption, if none lies in the way of adsorption", "eV": {"r²SCAN+rVV10": -0.11, "optB88-vdW": -0.14, "rev-vdW-DF2": -0.11, "RPBE": 0.04, "r²SCAN+rVV10 on a finer k-mesh": -0.11}, "agreement": "The slab's 3 methods with dispersion agree on the sign, and span 0.03 eV, or 27% of r²SCAN+rVV10's value. RPBE, without dispersion, has the opposite sign to r²SCAN+rVV10."}, "held_by": "no bond or hydrogen bond, going by distances", "shortest_distances_Å": {"its H to the face's H": 2.2}, "states": {"the surface alone": {"bonded_neighbours_Å": {"H86": "O85 0.97"}, "bader_charges_e": {"H86": 0.61}, "work_function_eV": 4.99, "dipole_e_Å": 0.48}, "the free molecule": {"bonded_neighbours_Å": {"H124": "H125 0.74", "H125": "H124 0.74"}, "bader_charges_e": {"H124": 0.0, "H125": 0.0}, "homo_lumo_gap_eV": {"r²SCAN+rVV10": 10.91}}, "the bound molecule": {"bonded_neighbours_Å": {"H86": "O85 0.97", "H124": "H125 0.75", "H125": "H124 0.75"}, "bader_charges_e": {"H86": 0.62, "H124": 0.01, "H125": -0.01, "sum over the atoms from the gas": 0.01}, "work_function_eV": 5.02, "dipole_e_Å": 0.47}}, "vibrations": {"method": "r²SCAN+rVV10, harmonic, with imaginary wavenumbers written as negative", "moving_atoms": "H2", "zero_point_energy_less_the_reactants_eV": 0.07, "wavenumbers_per_cm": [4361, 420, 216, 191, 172, 119]}, "positions_Å": "O85 2.60 16.41 15.37; H86 2.64 16.35 16.33; H124 3.98 15.15 17.59; H125 3.45 15.21 18.11"}, "reactions": [{"sort": "displacement of the whole fragment from the face", "equation": "Mo(CO)₅* + H₂ → Mo(CO)₅(H₂), which leaves the face", "reacting_bonds": {"where_the_path's_search_began": "at the grafted Mo", "bonds_to_form": ["Mo113–H125"], "bonds_to_break": ["Mo113–O87"], "pairs_that_the_search_drew_together": ["Mo113–H124"], "bonds_free_to_break_or_stay": ["H124–H125"]}, "outcome": "One saddle was found on the path.", "doubts": ["Some of these results are doubtful; see the notes after them."], "values": [{"quantity": "barrier, from the bound molecule to the highest saddle", "eV": {"r²SCAN+rVV10": 0.89, "optB88-vdW": 0.85, "rev-vdW-DF2": 0.81, "RPBE": 0.27, "r²SCAN+rVV10 on a finer k-mesh": 0.89}, "agreement": "The slab's 3 methods with dispersion span 0.08 eV, or 9% of r²SCAN+rVV10's value."}, {"quantity": "energy of the highest saddle, from the reactants apart", "eV": {"r²SCAN+rVV10": 0.78, "optB88-vdW": 0.71, "rev-vdW-DF2": 0.7, "RPBE": 0.31, "r²SCAN+rVV10 on a finer k-mesh": 0.78}, "agreement": "The slab's 3 methods with dispersion agree on the sign, and span 0.08 eV, or 10% of r²SCAN+rVV10's value. RPBE, without dispersion, has the same sign as r²SCAN+rVV10."}, {"quantity": "reaction energy with all the products on the surface, from the reactants apart", "eV": {"r²SCAN+rVV10": 0.14, "optB88-vdW": 0.14, "rev-vdW-DF2": 0.08, "RPBE": -0.31, "r²SCAN+rVV10 on a finer k-mesh": 0.14}, "agreement": "The slab's 3 methods with dispersion agree on the sign, and span 0.06 eV, or 43% of r²SCAN+rVV10's value. RPBE, without dispersion, has the opposite sign to r²SCAN+rVV10."}, {"quantity": "reaction energy with the by-product in the gas, from the reactants apart", "eV": {"r²SCAN+rVV10": 0.78, "optB88-vdW": 0.85, "rev-vdW-DF2": 0.61, "RPBE": -0.54, "r²SCAN+rVV10 on a finer k-mesh": 0.78}, "agreement": "The slab's 3 methods with dispersion agree on the sign, and span 0.24 eV, or 31% of r²SCAN+rVV10's value. RPBE, without dispersion, has the opposite sign to r²SCAN+rVV10."}, {"quantity": "desorption energy of the by-product, which includes the surface's relaxation afterwards, with no barrier searched for", "eV": {"r²SCAN+rVV10": 0.64, "optB88-vdW": 0.71, "rev-vdW-DF2": 0.53, "RPBE": -0.22, "r²SCAN+rVV10 on a finer k-mesh": 0.64}, "agreement": "The slab's 3 methods with dispersion agree on the sign, and span 0.18 eV, or 28% of r²SCAN+rVV10's value. RPBE, without dispersion, has the opposite sign to r²SCAN+rVV10."}], "states": [{"state": "the path's start", "is": "a minimum", "energy_eV": -0.11, "lengths_Å": {"Mo113–H125": 4.32, "Mo113–O87": 2.38, "Mo113–H124": 4.49, "H124–H125": 0.75}, "bonded_neighbours_Å": {"O87": "Ti81 2.03, Ti77 2.03, Ti74 2.03, Mo113 2.38", "Mo113": "C120 1.96, C114 2.00, C116 2.04, C118 2.05, C122 2.08, O87 2.38", "H124": "H125 0.75", "H125": "H124 0.75"}, "bader_charges_e": {"O87": -1.3, "Mo113": 1.47, "H124": 0.01, "H125": -0.01, "sum over the atoms from the gas": 0.01}, "work_function_eV": 5.02, "dipole_e_Å": 0.47}, {"state": "the saddle", "is": "a saddle", "energy_eV": 0.78, "lengths_Å": {"Mo113–H125": 2.75, "Mo113–O87": 3.54, "Mo113–H124": 3.07, "H124–H125": 0.75}, "angles_deg": {"O87–Mo113–H125": 61, "H124–H125–Mo113": 108}, "imaginary_wavenumber_per_cm": 186, "bonded_neighbours_Å": {"O87": "Ti81 1.98, Ti74 1.99, Ti77 1.99", "Mo113": "C120 1.93, C114 2.02, C118 2.05, C116 2.05, C122 2.07", "H124": "H125 0.75", "H125": "H124 0.75"}, "bader_charges_e": {"O87": -1.25, "Mo113": 1.39, "H124": 0.06, "H125": -0.07}, "work_function_eV": 4.48, "dipole_e_Å": 0.74}, {"state": "the path's end", "is": "a minimum", "energy_eV": 0.14, "lengths_Å": {"Mo113–H125": 1.94, "Mo113–O87": 3.93, "Mo113–H124": 1.97, "H124–H125": 0.81}, "bonded_neighbours_Å": {"O87": "Ti74 1.98, Ti77 1.98, Ti81 1.98", "Mo113": "H125 1.94, H124 1.97, C120 1.99, C114 2.03, C116 2.05, C118 2.05, C122 2.06", "H124": "H125 0.81, Mo113 1.97", "H125": "H124 0.81, Mo113 1.94"}, "bader_charges_e": {"O87": -1.24, "Mo113": 1.37, "H124": 0.03, "H125": -0.05}, "work_function_eV": 4.2, "dipole_e_Å": 0.88}, {"state": "the surface after the step", "is": "a minimum", "bonded_neighbours_Å": {"O87": "Ti77 1.97, Ti74 1.97, Ti81 1.97"}, "bader_charges_e": {"O87": -1.23}, "work_function_eV": 3.53, "dipole_e_Å": 1.23}, {"state": "the leaving gas", "is": "a molecule of MoC₅H₂O₅", "lengths_Å": {"Mo113–H125": 1.95, "Mo113–H124": 1.95, "H124–H125": 0.8}, "bonded_neighbours_Å": {"Mo113": "H125 1.95, H124 1.95, C120 1.99, C116 2.05, C118 2.05, C114 2.05, C122 2.05", "H124": "H125 0.80, Mo113 1.95", "H125": "H124 0.80, Mo113 1.95"}, "bader_charges_e": {"Mo113": 1.36, "H124": -0.02, "H125": -0.02}, "homo_lumo_gap_eV": {"r²SCAN+rVV10": 3.45}}], "vibrations_at_its_top": {"method": "r²SCAN+rVV10, harmonic, with imaginary wavenumbers written as negative", "moving_atoms": "C5H3MoO7", "zero_point_energy_less_the_reactants_eV": 0.09, "wavenumbers_per_cm": [4197, 3581, 2119, 2047, 2008, 2006, 1970, 715, 674, 639, 606, 601, 570, 551, 549, 533, 510, 501, 489, 475, 473, 444, 427, 419, 415, 408, 404, 388, 383, 381, 368, 357, 343, 235, 125, 121, 88, 83, 74, 69, 67, 49, 46, 32, 24, 16, 13, -206]}, "positions_Å": {"the saddle": "Ti74 0.91 1.43 14.26; Ti77 3.48 0.07 14.24; Ti81 3.37 2.98 14.25; O87 2.60 1.50 15.30; Mo113 3.30 2.26 18.69; C114 1.32 2.60 18.39; O115 0.21 2.83 18.23; C116 2.82 0.62 19.82; O117 2.53 -0.21 20.55; C118 3.62 4.16 17.99; O119 3.72 5.29 17.85; C120 3.24 3.20 20.38; O121 3.20 3.76 21.38; C122 5.32 1.91 18.93; O123 6.44 1.73 19.08; H124 4.21 -0.23 17.15; H125 3.79 -0.28 17.77", "the surface after the step": "Ti74 0.90 1.42 14.25; Ti77 3.49 0.07 14.25; Ti81 3.37 2.99 14.25; O87 2.59 1.49 15.27"}, "notes_on_the_results": {"doubts": ["The relaxation of the leaving gas ran out of steps, with a largest force of 0.06 eV/Å."]}}, {"sort": "scission of its H–H bond across the fragment's bond to the face", "equation": "Mo(CO)₅* + H₂ → MoH(CO)₅* + H*, with that H on an atom that held the fragment", "reacting_bonds": {"where_the_path's_search_began": "with its hydrogen going to an O atom bonded to one Mo and three Ti", "bonds_to_form": ["H125–O87", "Mo113–H124"], "bonds_to_break": ["H124–H125"], "bonds_free_to_break_or_stay": ["Mo113–O87"]}, "outcome": "Two saddles were found on the path.", "doubts": ["Some of these results are doubtful; see the notes after them."], "values": [{"quantity": "barrier, from the bound molecule to the highest saddle", "eV": {"r²SCAN+rVV10": 0.89, "optB88-vdW": 0.85, "rev-vdW-DF2": 0.81, "RPBE": 0.27, "r²SCAN+rVV10 on a finer k-mesh": 0.89}, "agreement": "The slab's 3 methods with dispersion span 0.08 eV, or 9% of r²SCAN+rVV10's value."}, {"quantity": "energy of the highest saddle, from the reactants apart", "eV": {"r²SCAN+rVV10": 0.78, "optB88-vdW": 0.71, "rev-vdW-DF2": 0.7, "RPBE": 0.31, "r²SCAN+rVV10 on a finer k-mesh": 0.78}, "agreement": "The slab's 3 methods with dispersion agree on the sign, and span 0.08 eV, or 10% of r²SCAN+rVV10's value. RPBE, without dispersion, has the same sign as r²SCAN+rVV10."}, {"quantity": "reaction energy with all the products on the surface, from the reactants apart", "eV": {"optB88-vdW": 0.6, "rev-vdW-DF2": 0.49, "RPBE": 0.31}}], "states": [{"state": "saddle 1", "is": "a saddle", "energy_eV": 0.78, "lengths_Å": {"H125–O87": 2.96, "Mo113–H124": 2.76, "H124–H125": 0.75, "Mo113–O87": 3.56}, "angles_deg": {"H124–H125–O87": 103, "Mo113–O87–H125": 56, "H125–H124–Mo113": 109, "O87–Mo113–H124": 60}, "imaginary_wavenumber_per_cm": 192, "bonded_neighbours_Å": {"O87": "Ti77 1.98, Ti81 1.99, Ti74 1.99", "Mo113": "C120 1.93, C118 2.02, C122 2.05, C114 2.05, C116 2.07", "H124": "H125 0.75", "H125": "H124 0.75"}, "bader_charges_e": {"O87": -1.25, "Mo113": 1.39, "H124": -0.07, "H125": 0.06, "sum over the atoms from the gas": -0.01}, "work_function_eV": 4.48, "dipole_e_Å": 0.74}, {"state": "the path's end", "is": "a minimum", "lengths_Å": {"H125–O87": 1.02, "Mo113–H124": 1.82, "H124–H125": 1.46, "Mo113–O87": 3.83}, "bonded_neighbours_Å": {"O87": "H125 1.02, Ti74 2.09, Ti81 2.09, Ti77 2.10", "Mo113": "H124 1.82, C118 2.00, C120 2.01, C122 2.02, C114 2.06, C116 2.07", "H124": "Mo113 1.82", "H125": "O87 1.02"}, "bader_charges_e": {"O87": -1.33, "Mo113": 1.4, "H124": -0.46, "H125": 0.6, "sum over the atoms from the gas": 0.13}, "work_function_eV": 5.59, "dipole_e_Å": 0.17}], "notes_on_the_results": {"doubts": ["At its path's end the fragment's metal has lost its last bond to the face, which the equation doesn't show.", "At saddle 1 none of the step's own bonds is clearly forming or breaking: each is either well beyond a bond's length or little changed by the unstable mode, in which H125 moves most. So it's either a very loose saddle or that of another motion on the way, such as a group's turning. Values that rest on it are this path's, and a better path may lie lower."]}}, {"sort": "displacement of the fragment's CO", "equation": "Mo(CO)₅* + H₂ → Mo(CO)₄(H₂)* + CO", "reacting_bonds": {"where_the_path's_search_began": "at the grafted Mo", "bonds_to_form": ["Mo113–H125"], "bonds_to_break": ["Mo113–C116"], "pairs_that_the_search_drew_together": ["Mo113–H124"], "bonds_free_to_break_or_stay": ["H124–H125"]}, "outcome": "One saddle was found on the path.", "doubts": ["Some of these results are doubtful; see the notes after them."], "values": [{"quantity": "barrier, from the bound molecule to the highest saddle", "eV": {"r²SCAN+rVV10": 1.19, "optB88-vdW": 1.16, "rev-vdW-DF2": 1.19, "RPBE": 1.12, "r²SCAN+rVV10 on a finer k-mesh": 1.19}, "agreement": "The slab's 3 methods with dispersion span 0.03 eV, or 3% of r²SCAN+rVV10's value."}, {"quantity": "energy of the highest saddle, from the reactants apart", "eV": {"r²SCAN+rVV10": 1.08, "optB88-vdW": 1.02, "rev-vdW-DF2": 1.08, "RPBE": 1.17, "r²SCAN+rVV10 on a finer k-mesh": 1.08}, "agreement": "The slab's 3 methods with dispersion agree on the sign, and span 0.06 eV, or 6% of r²SCAN+rVV10's value. RPBE, without dispersion, has the same sign as r²SCAN+rVV10."}, {"quantity": "reaction energy with all the products on the surface, from the reactants apart", "eV": {"r²SCAN+rVV10": 0.76, "optB88-vdW": 0.75, "rev-vdW-DF2": 0.78, "RPBE": 0.92, "r²SCAN+rVV10 on a finer k-mesh": 0.76}, "agreement": "The slab's 3 methods with dispersion agree on the sign, and span 0.03 eV, or 4% of r²SCAN+rVV10's value. RPBE, without dispersion, has the same sign as r²SCAN+rVV10."}, {"quantity": "reaction energy with the by-product in the gas, from the reactants apart", "eV": {"r²SCAN+rVV10": 1.06, "optB88-vdW": 1.09, "rev-vdW-DF2": 1.05, "RPBE": 0.86, "r²SCAN+rVV10 on a finer k-mesh": 1.06}, "agreement": "The slab's 3 methods with dispersion agree on the sign, and span 0.04 eV, or 4% of r²SCAN+rVV10's value. RPBE, without dispersion, has the same sign as r²SCAN+rVV10."}, {"quantity": "desorption energy of the by-product, which includes the surface's relaxation afterwards, with no barrier searched for", "eV": {"r²SCAN+rVV10": 0.3, "optB88-vdW": 0.34, "rev-vdW-DF2": 0.27, "RPBE": -0.06, "r²SCAN+rVV10 on a finer k-mesh": 0.3}, "agreement": "The slab's 3 methods with dispersion agree on the sign, and span 0.07 eV, or 23% of r²SCAN+rVV10's value. RPBE, without dispersion, has the opposite sign to r²SCAN+rVV10."}], "states": [{"state": "the saddle", "is": "a saddle", "energy_eV": 1.08, "lengths_Å": {"Mo113–H125": 3.22, "Mo113–C116": 3.8, "Mo113–H124": 3.02, "H124–H125": 0.75}, "angles_deg": {"C116–Mo113–H125": 54, "H124–H125–Mo113": 68}, "imaginary_wavenumber_per_cm": 78, "bonded_neighbours_Å": {"Mo113": "C118 1.88, C120 1.96, C114 2.04, C122 2.04, O87 2.24", "C116": "O117 1.12", "H124": "H125 0.75", "H125": "H124 0.75"}, "bader_charges_e": {"Mo113": 1.41, "C116": 1.19, "H124": -0.01, "H125": 0.01}, "work_function_eV": 5.24, "dipole_e_Å": 0.35}, {"state": "the path's end", "is": "a minimum", "energy_eV": 0.76, "lengths_Å": {"Mo113–H125": 2.09, "Mo113–C116": 4.19, "Mo113–H124": 2.0, "H124–H125": 0.79}, "bonded_neighbours_Å": {"Mo113": "C118 1.92, C120 1.95, C114 2.04, C122 2.04, H124 2.00, H125 2.09, O87 2.35", "C116": "O117 1.12", "H124": "H125 0.79, Mo113 2.00", "H125": "H124 0.79, Mo113 2.09"}, "bader_charges_e": {"Mo113": 1.39, "C116": 1.2, "H124": -0.03, "H125": 0.01}, "work_function_eV": 5.04, "dipole_e_Å": 0.46}, {"state": "the surface after the step", "is": "a minimum", "lengths_Å": {"Mo113–H125": 2.08, "Mo113–H124": 1.99, "H124–H125": 0.79}, "bonded_neighbours_Å": {"Mo113": "C118 1.93, C120 1.95, C114 2.04, C122 2.04, H124 1.99, H125 2.08, O87 2.35", "H124": "H125 0.79, Mo113 1.99", "H125": "H124 0.79, Mo113 2.08"}, "bader_charges_e": {"Mo113": 1.39, "H124": -0.03, "H125": 0.01}, "work_function_eV": 5.12, "dipole_e_Å": 0.41}], "notes_on_the_results": {"doubts": ["At the saddle none of the step's own bonds is clearly forming or breaking: each is either well beyond a bond's length or little changed by the unstable mode, in which H125 moves most. So it's either a very loose saddle or that of another motion on the way, such as a group's turning. Values that rest on it are this path's, and a better path may lie lower."]}}], "rates": {"about": "Rates are by transition-state theory, from each named method's energies on r²SCAN+rVV10's structures, with a value for each temperature. The spread is the range of the methods' logarithms. rev-vdW-DF2 and optB88-vdW are close kin, so their agreement shows little. Gases are ideal, with their translation, rigid rotation, symmetry number and spin. Calculated vibrations are r²SCAN+rVV10's harmonic ones, of the whole molecule and of the surface's light atoms that it engages. A small imaginary one counts as real, and any under 50 cm⁻¹ is raised to that. Estimated vibrations come from a rule of ours, which turns a gas's rigid motions into soft vibrations and is fitted to calculated ones, so their prefactors are only typical ones. On 919 calculated states, most of them outside that fit, it misses the free energy's thermal part by 12% on average (about 13-fold in a rate at 280 °C), and by far more with bulky ligands, so it's shifted to match a like calculated state where there is one. Where H₂ meets a precursor's fragment, the estimate for a top or an added product is instead the median of the like calculated ones, which misses those by 7% on average. Every site is taken to cover 0.2 nm², to match the calculated one, to ignore its neighbours and to trap each molecule that strikes it while it's empty. Desorption follows from that by detailed balance. “At once” marks a constant over kT/h, about 10¹³ s⁻¹, where this theory fails and no spread is given. A reaction's rate is how fast an unreacted site is converted for good, if that were its only reaction. A product can fall back until its by-product leaves, or until a further step uses it up, which is assumed to take a second. Only the time that a site spends unreacted is counted, so a rate can exceed that step's. The rate includes the wait for a molecule, so it can't exceed the collisions, and methods that all reach that limit may still differ on the barrier. Tunnelling, other conformers and a weakly bound molecule's free gliding are left out, so the spread isn't the whole error. These are single steps on an ideal face, and not rates of growth.", "celsius": [150, 250, 350, 450], "gas_pressure_Pa": 10, "log10_collisions_with_a_site_per_second": [5.3, 5.2, 5.2, 5.1], "the_whole_molecule": {"vibrations": "calculated", "entropy_of_adsorption_J_per_mol_K_at_250_C_and_1_bar": -80, "desorption": {"log10_prefactor_per_second_at_250_C": 13.2, "arrhenius_activation_energy_eV_at_250_C": {"r²SCAN+rVV10": 0.02, "optB88-vdW": 0.05}, "log10_rate_constant_per_second": {"r²SCAN+rVV10": ["at once", 13.0, 13.0, 13.0], "rev-vdW-DF2": ["at once", "at once", 13.1, 13.1], "optB88-vdW": [12.6, 12.7, 12.8, 12.8], "spread": [null, null, 0.3, 0.3]}}, "log10_share_of_sites_taken_if_it_did_not_react": {"r²SCAN+rVV10": [-7.7, -7.8, -7.9, -7.9], "rev-vdW-DF2": [-7.7, -7.8, -7.9, -7.9], "optB88-vdW": [-7.4, -7.5, -7.6, -7.7], "spread": [0.3, 0.3, 0.3, 0.2]}}, "reactions": [{"equation": "Mo(CO)₅* + H₂ → Mo(CO)₅(H₂), which leaves the face", "vibrations": "calculated", "over_its_transition_state_from_the_bound_molecule": {"log10_prefactor_per_second_at_250_C": 12.2, "arrhenius_activation_energy_eV_at_250_C": {"r²SCAN+rVV10": 0.89, "rev-vdW-DF2": 0.81, "optB88-vdW": 0.86}, "log10_rate_constant_per_second": {"r²SCAN+rVV10": [1.5, 3.6, 4.9, 5.9], "rev-vdW-DF2": [2.5, 4.4, 5.6, 6.5], "optB88-vdW": [1.9, 3.9, 5.2, 6.2], "spread": [1.0, 0.8, 0.7, 0.6]}}, "log10_reverse_rate_constant_per_second": {"r²SCAN+rVV10": [6.4, 7.8, 8.8, 9.5], "rev-vdW-DF2": [6.6, 8.0, 8.9, 9.6], "optB88-vdW": [7.2, 8.4, 9.3, 9.9], "spread": [0.8, 0.6, 0.5, 0.4]}, "desorption_of_its_by_product": {"log10_prefactor_per_second_at_250_C": 18.0, "arrhenius_activation_energy_eV_at_250_C": {"r²SCAN+rVV10": 0.52, "optB88-vdW": 0.6}, "log10_rate_constant_per_second": {"r²SCAN+rVV10": [11.8, 13.0, "at once", "at once"], "rev-vdW-DF2": ["at once", "at once", "at once", "at once"], "optB88-vdW": [10.9, 12.3, "at once", "at once"]}}, "log10_chance_that_a_colliding_molecule_reacts_before_it_leaves": {"r²SCAN+rVV10": [-11.4, -9.5, -8.1, -7.1], "rev-vdW-DF2": [-10.5, -8.7, -7.5, -6.5], "optB88-vdW": [-10.7, -8.8, -7.6, -6.6], "spread": [0.9, 0.8, 0.6, 0.6]}, "log10_rate_per_site_per_second_if_it_were_the_only_reaction": {"r²SCAN+rVV10": [-6.2, -4.2, -2.9, -1.9], "rev-vdW-DF2": [-5.2, -3.5, -2.3, -1.4], "optB88-vdW": [-5.4, -3.6, -2.4, -1.5], "spread": [1.0, 0.7, 0.6, 0.5]}}, {"equation": "Mo(CO)₅* + H₂ → MoH(CO)₅* + H*, with that H on an atom that held the fragment", "note": "By r²SCAN+rVV10 at 150 °C its product mostly falls back, so its rate rests on the assumed further step, and would be higher if that is quicker.", "vibrations": "calculated and estimated", "over_its_transition_state_from_the_bound_molecule": {"log10_prefactor_per_second_at_250_C": 12.1, "log10_rate_constant_per_second": {"r²SCAN+rVV10": [1.6, 3.6, 4.9, 5.9], "rev-vdW-DF2": [2.5, 4.4, 5.6, 6.5], "optB88-vdW": [2.0, 3.9, 5.2, 6.2], "spread": [0.9, 0.8, 0.7, 0.6]}}, "log10_rate_per_site_per_second_if_it_were_the_only_reaction": {"r²SCAN+rVV10": [-18.9, -17.3, -16.2, -15.4], "rev-vdW-DF2": [-18.2, -16.7, -15.7, -15.0], "optB88-vdW": [-19.4, -17.7, -16.6, -15.7], "spread": [1.2, 1.0, 0.9, 0.7]}}, {"equation": "Mo(CO)₅* + H₂ → Mo(CO)₄(H₂)* + CO", "vibrations": "calculated", "over_its_transition_state_from_the_bound_molecule": {"log10_prefactor_per_second_at_250_C": 14.2, "log10_rate_constant_per_second": {"r²SCAN+rVV10": [0.1, 2.8, 4.6, 5.9], "rev-vdW-DF2": [0.1, 2.8, 4.6, 5.9], "optB88-vdW": [0.4, 3.1, 4.8, 6.1], "spread": [0.3, 0.3, 0.2, 0.2]}}, "log10_rate_per_site_per_second_if_it_were_the_only_reaction": {"r²SCAN+rVV10": [-7.6, -5.1, -3.3, -2.0], "rev-vdW-DF2": [-7.7, -5.1, -3.3, -2.0], "optB88-vdW": [-7.1, -4.6, -2.9, -1.7], "spread": [0.6, 0.5, 0.4, 0.3]}}]}, "run_times": ["r²SCAN+rVV10 relaxation, with the learned potential PET-MAD choosing the steps, 13 runs (112 to 125 atoms): 151 to 1,189 s each on 16 vCPUs (AMD EPYC, Intel Xeon).", "r²SCAN+rVV10 single point, with a search for lower electronic states, 24 runs (112 to 125 atoms): 763 to 2,345 s each on 16 vCPUs (AMD EPYC, Intel Xeon).", "r²SCAN+rVV10 relaxation of a molecule in the DFT code, with the learned potential PET-MAD choosing the steps, 4 runs (2 to 13 atoms): 13 to 1,186 s each on 8 vCPUs (AMD EPYC, Intel Xeon).", "r²SCAN+rVV10 single point of a molecule in the DFT code, with a search for lower electronic states, 6 runs (2 to 13 atoms): 14 to 207 s each on 8 vCPUs (AMD EPYC, Intel Xeon).", "search for the step's paths with the learned potential PET-MAD and D3(BJ), 2 runs (125 atoms): 2,522 to 2,753 s each on 16 vCPUs (AMD EPYC).", "search for the step's paths with the learned potential PET-MAD and D3(BJ) (125 atoms): 2,970 s on 32 vCPUs (AMD EPYC).", "r²SCAN+rVV10 search for saddles and their ends in the DFT code, with the learned potential PET-MAD choosing the steps, 3 runs (125 atoms): 2,370 to 6,413 s each on 32 vCPUs (AMD EPYC, Intel Xeon).", "anneals by molecular dynamics, and relaxations with a learned potential, and not DFT, 3 runs (112 to 125 atoms): 55 to 70 s each on one shared H100.", "rev-vdW-DF2 single point of a molecule in the DFT code, with a search for lower electronic states, 3 runs (2 to 13 atoms): 10 to 107 s each on 8 vCPUs (AMD EPYC, Intel Xeon).", "optB88-vdW single point of a molecule in the DFT code, with a search for lower electronic states, 3 runs (2 to 13 atoms): 10 to 110 s each on 8 vCPUs (AMD EPYC, Intel Xeon).", "RPBE single point of a molecule in the DFT code, with a search for lower electronic states, 3 runs (2 to 13 atoms): 6 to 69 s each on 8 vCPUs (AMD EPYC, Intel Xeon).", "rev-vdW-DF2 single point, with a search for lower electronic states (123 atoms): 325 s on 16 vCPUs (AMD EPYC).", "optB88-vdW single point, with a search for lower electronic states (123 atoms): 542 s on 16 vCPUs (Intel Xeon).", "RPBE single point, with a search for lower electronic states (123 atoms): 460 s on 16 vCPUs (Intel Xeon).", "r²SCAN+rVV10 single point, with a search for lower electronic states (123 atoms): 897 s on 60 vCPUs (AMD EPYC).", "rev-vdW-DF2 single points on 4 structures in the DFT code, with a search for lower electronic states, 3 runs (125 atoms): 1,384 to 2,483 s each on 16 vCPUs (AMD EPYC, Intel Xeon).", "optB88-vdW single points on 4 structures in the DFT code, with a search for lower electronic states, 3 runs (125 atoms): 1,715 to 6,128 s each on 16 vCPUs (AMD EPYC, Intel Xeon).", "RPBE single points on 4 structures in the DFT code, with a search for lower electronic states, 3 runs (125 atoms): 1,943 to 4,825 s each on 16 vCPUs (AMD EPYC, Intel Xeon).", "r²SCAN+rVV10 single points on 4 structures in the DFT code, with a search for lower electronic states, 3 runs (125 atoms): 2,491 to 8,487 s each on 60 vCPUs (AMD EPYC, Intel Xeon).", "r²SCAN+rVV10 force constants by finite differences in the DFT code, 23 runs (112 to 125 atoms): 1,221 to 6,794 s each on 16 vCPUs (AMD EPYC, Intel Xeon).", "r²SCAN+rVV10 force constants by finite differences in the DFT code, 3 runs (2 to 13 atoms): 25 to 664 s each on 8 vCPUs (AMD EPYC)."]}